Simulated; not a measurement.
{"material": "amorphous SiO₂/largely crystalline HfO₂ with an oxide layer of 75% Th and 25% Mo", "family": "dipole layers between amorphous silica and largely crystalline hafnia", "design": {"dopant": "Mo", "codopant": "Th", "share": 75}, "added_cations_1e14_per_cm2": {"Mo": 1.81, "Th": 5.44}, "method": "Learned potentials made this structure. NEP89 quenched the two films, and PET-MAD relaxed them, and then, with every mass set to 25 u, melted the middle of the stack at 5000 K, held it at 3200 K for 4.5 ps, cooled it to 1400 K in 9 ps and then to 100 K, and relaxed it. r²SCAN at 500 eV (PAW, Γ point, dipole correction) then relaxed it for up to 12 steps, towards 0.12 eV/Å. Atoms tagged 0 stayed where the potentials put them, and those tagged 2 moved as one body. The undoped stacks' and crystalline oxides' values were calculated beforehand in the DFT code, with the same PAW files. A threshold shift is the vacuum step of a blank, which is the same stack with a layer of HfO₂, less this stack's.", "check_against_measurements": "This method missed its check: for six elements, differences between mean shifts were 0.32 V off, where 0.25 was allowed and predicting no change gives 0.44. That supports a large change's direction, and not its size. The other quantities are unchecked. No measured shift was compared for Mo. No measured shift was compared for Th.", "limits": "There is no silicon channel, gate metal or fixed charge, and the layer was put at the interface by hand. The potentials have no explicit long-range electrostatics. PET-MAD's energies favour large dipoles more than r²SCAN's do, so it probably exaggerates differences between layers. The slab's free faces can set its gap. The melt's height is fixed by an assumed volume for each oxide, which the added thickness mostly repeats.", "note": "This is one small glass. Its step scatters from glass to glass by 0.6 to 1.2 V, depending on the layer, so only the mean of many is a prediction. A state's shares are as the DFT code divides it among the atoms, and another division would give other shares.", "zero_of_the_shifts": "The blank only adds HfO₂ to HfO₂, which should shift nothing, yet its vacuum step lies 0.26 ± 0.05 V from that of the stack with no layer, for an unknown cause. So the zero of these shifts is unsure by about that much, and those from the blank were mostly more negative than the measured ones.", "threshold_shift_of_all_cells_V": {"mean": -0.302, "standard_error": 0.068, "cells": 125, "mean_from_the_stack_with_no_layer": -0.033}, "r2SCAN": {"vacuum_step_hafnia_less_silica_eV": -1.164, "slab_gap_eV": 2.959, "highest_filled_state_shares": {"O": 0.93, "Si": 0.0, "Hf": 0.03, "Th": 0.04, "Mo": 0.0}, "lowest_empty_state_shares": {"O": 0.38, "Si": 0.0, "Hf": 0.03, "Th": 0.04, "Mo": 0.56}, "threshold_shift_V": -0.691, "largest_force_left_eV_per_angstrom": 0.095, "dopants": {"Mo": {"effective_coordination_number": 4.37, "oxygen_bond_angstrom": 1.804, "share_of_its_oxygens_on_Si": 0.0, "share_of_its_oxygens_on_Hf": 0.33}, "Th": {"effective_coordination_number": 5.46, "oxygen_bond_angstrom": 2.32, "share_of_its_oxygens_on_Si": 0.33, "share_of_its_oxygens_on_Hf": 0.53}}, "Si_O_Si_bridges": 42, "oxygens_on_one_Si": 12, "O_O_bonds": 0}, "structure_from_the_learned_potentials": {"cell_angstrom": [10.5, 10.5, 30.0], "elements": "O O O O O O O O O O Si O O Si O Si O Si Si Si O O Si O Si Si O O O O O O O O O Si Si Si Si O O O O Si Si Si Si O O O O O O Si O Si Si Si O Si Si O O O Si O O O O O O O Hf O O Hf O O O Hf Hf O Hf O Hf Hf Hf Hf O Hf O O Hf O O O Hf Hf Hf O O O O O O O O O O O O Hf Hf O Hf Hf O O O Hf O O Hf O O O O O Hf O O O O O O Hf O O Hf O O O O Hf Th O O Th O O O Th O Th O Mo O O O Mo O Th O O O O O O Th O", "tags": "00000010100110011001011100111000000101111111001101010010101110101011111111121122221111221121212211222221111222121122121111112121212212212211222211111111111111111111111111", "positions_angstrom": [[5.554, 1.892, 6.251], [6.562, 4.452, 5.743], [10.26, 9.547, 7.688], [0.335, 1.472, 8.807], [4.855, 10.169, 7.616], [3.696, 0.195, 5.275], [9.84, 3.216, 11.44], [0.95, 10.071, 5.362], [1.54, 8.769, 12.306], [6.982, 8.707, 7.716], [5.445, 3.518, 6.545], [8.342, 8.309, 16.745], [5.513, 8.163, 12.763], [2.313, 3.588, 6.179], [0.058, 5.784, 7.954], [3.467, 7.176, 9.457], [1.754, 2.674, 11.624], [0.138, 5.9, 6.34], [1.889, 1.726, 8.411], [9.826, 4.543, 17.172], [4.656, 7.613, 8.521], [0.491, 7.342, 10.132], [1.224, 3.699, 14.584], [8.099, 3.88, 9.611], [2.177, 0.62, 5.735], [10.296, 10.442, 9.017], [7.848, 4.722, 12.109], [3.751, 1.415, 12.336], [7.629, 2.012, 11.376], [8.821, 9.131, 5.658], [3.919, 3.954, 6.087], [5.776, 3.847, 8.135], [0.394, 7.495, 5.99], [2.238, 0.575, 7.343], [6.264, 9.827, 5.475], [6.488, 8.639, 11.537], [7.304, 8.705, 6.103], [3.243, 2.287, 11.081], [0.938, 6.033, 9.276], [0.982, 2.116, 14.462], [8.846, 0.137, 9.773], [6.049, 5.355, 10.15], [3.769, 6.289, 10.772], [4.8, 5.135, 11.145], [7.601, 5.665, 6.185], [6.919, 4.729, 8.939], [8.412, 0.534, 11.322], [2.829, 8.53, 10.012], [7.612, 5.646, 7.808], [5.058, 5.27, 12.739], [9.173, 5.46, 5.739], [9.71, 0.545, 12.29], [2.057, 3.175, 7.726], [10.387, 9.056, 6.146], [0.778, 9.939, 10.177], [5.102, 0.3, 6.131], [8.127, 6.319, 12.491], [5.566, 8.991, 8.481], [2.409, 6.283, 8.63], [1.388, 8.562, 10.742], [8.304, 3.471, 11.16], [7.103, 7.134, 5.648], [7.371, 6.582, 13.947], [1.957, 2.213, 5.313], [0.73, 3.932, 11.681], [1.336, 4.87, 5.829], [5.836, 9.113, 10.09], [9.611, 6.663, 12.957], [4.216, 3.607, 11.018], [1.018, 4.873, 10.407], [2.977, 1.64, 9.628], [7.518, 7.348, 11.374], [3.242, 0.872, 20.606], [6.142, 9.963, 15.789], [2.047, 2.722, 17.315], [1.369, 7.271, 23.193], [1.471, 1.894, 21.04], [7.318, 2.007, 20.063], [8.369, 5.905, 24.668], [10.119, 4.606, 24.297], [4.871, 2.022, 23.196], [4.871, 5.902, 24.665], [8.234, 1.565, 18.193], [4.687, 4.284, 17.791], [6.502, 8.602, 17.497], [6.482, 4.92, 16.958], [6.617, 9.854, 24.295], [6.622, 4.609, 24.296], [0.524, 9.039, 14.772], [10.321, 10.081, 20.697], [6.618, 8.382, 22.903], [1.999, 4.07, 19.588], [1.368, 2.02, 23.197], [4.95, 4.566, 20.634], [1.368, 8.711, 24.718], [8.367, 0.653, 24.672], [6.63, 0.126, 20.58], [10.169, 6.603, 20.088], [10.117, 9.856, 24.296], [3.12, 3.131, 22.911], [10.119, 3.132, 22.909], [8.366, 8.711, 24.715], [4.872, 3.462, 24.722], [3.143, 6.314, 18.867], [8.501, 5.149, 16.486], [1.874, 9.651, 20.824], [6.949, 1.552, 14.034], [4.866, 0.652, 24.668], [10.119, 8.382, 22.906], [3.119, 8.383, 22.906], [1.471, 6.731, 20.996], [8.368, 7.27, 23.19], [1.016, 2.351, 19.023], [1.137, 6.856, 15.895], [4.868, 7.27, 23.191], [3.12, 4.606, 24.298], [8.42, 9.442, 14.2], [1.37, 5.901, 24.666], [9.924, 0.993, 19.34], [6.441, 6.196, 20.489], [0.811, 4.484, 13.201], [8.347, 9.861, 21.079], [5.38, 6.707, 14.243], [4.719, 9.864, 20.627], [8.37, 3.463, 24.722], [10.262, 8.419, 19.59], [10.116, 5.853, 22.71], [4.92, 1.942, 21.151], [8.369, 2.019, 23.197], [2.785, 10.051, 14.906], [1.368, 3.46, 24.725], [3.112, 0.604, 22.711], [8.373, 6.748, 20.991], [3.119, 5.855, 22.711], [10.115, 0.604, 22.712], [3.102, 5.351, 20.674], [4.869, 8.71, 24.719], [6.616, 0.604, 22.711], [5.655, 3.112, 19.398], [2.124, 0.671, 18.841], [1.366, 0.651, 24.67], [6.621, 5.854, 22.708], [6.622, 3.133, 22.908], [3.118, 9.857, 24.296], [9.395, 7.362, 15.131], [5.636, 4.68, 15.126], [3.571, 7.392, 15.024], [3.507, 0.705, 16.96], [10.407, 5.599, 18.291], [6.948, 4.943, 19.044], [6.875, 2.867, 17.55], [2.682, 4.841, 17.142], [6.266, 7.685, 19.215], [3.358, 8.431, 19.524], [2.172, 8.926, 17.238], [7.55, 0.208, 15.018], [4.441, 1.635, 18.816], [7.32, 9.985, 11.884], [9.755, 3.118, 17.975], [2.119, 8.395, 15.559], [0.386, 4.35, 15.898], [1.21, 0.316, 13.171], [5.965, 6.882, 16.367], [8.63, 0.887, 16.28], [2.785, 4.079, 14.874], [4.582, 7.038, 21.081], [4.577, 9.342, 17.821], [7.142, 10.374, 18.56], [4.958, 2.965, 13.826], [4.567, 1.968, 15.56]]}, "structure_after_r2SCAN": {"cell_angstrom": [10.5, 10.5, 30.0], "elements": "O O O O O O O O O O Si O O Si O Si O Si Si Si O O Si O Si Si O O O O O O O O O Si Si Si Si O O O O Si Si Si Si O O O O O O Si O Si Si Si O Si Si O O O Si O O O O O O O Hf O O Hf O O O Hf Hf O Hf O Hf Hf Hf Hf O Hf O O Hf O O O Hf Hf Hf O O O O O O O O O O O O Hf Hf O Hf Hf O O O Hf O O Hf O O O O O Hf O O O O O O Hf O O Hf O O O O Hf Th O O Th O O O Th O Th O Mo O O O Mo O Th O O O O O O Th O", "tags": "00000010100110011001011100111000000101111111001101010010101110101011111111121122221111221121212211222221111222121122121111112121212212212211222211111111111111111111111111", "positions_angstrom": [[5.554, 1.892, 6.251], [6.562, 4.452, 5.743], [10.26, 9.547, 7.688], [0.335, 1.472, 8.807], [4.855, 10.169, 7.616], [3.696, 0.195, 5.275], [9.869, 3.33, 11.507], [0.95, 10.071, 5.362], [1.523, 8.697, 12.295], [6.982, 8.707, 7.716], [5.445, 3.518, 6.545], [8.639, 8.4, 16.446], [5.596, 8.152, 12.719], [2.313, 3.588, 6.179], [0.058, 5.784, 7.954], [3.455, 7.186, 9.435], [1.771, 2.632, 11.519], [0.138, 5.9, 6.34], [1.889, 1.726, 8.411], [10.296, 4.571, 17.009], [4.656, 7.613, 8.521], [0.501, 7.318, 10.093], [1.594, 3.699, 14.434], [8.127, 3.896, 9.586], [2.177, 0.62, 5.735], [10.296, 10.442, 9.017], [7.782, 4.718, 12.056], [3.845, 1.443, 12.28], [7.668, 2.038, 11.328], [8.821, 9.131, 5.658], [3.919, 3.954, 6.087], [5.776, 3.847, 8.135], [0.394, 7.495, 5.99], [2.238, 0.575, 7.343], [6.264, 9.827, 5.475], [6.537, 8.654, 11.488], [7.304, 8.705, 6.103], [3.288, 2.287, 11.036], [0.97, 6.024, 9.241], [1.248, 2.137, 14.348], [8.843, 0.141, 9.745], [6.044, 5.396, 10.112], [3.722, 6.278, 10.745], [4.795, 5.166, 11.103], [7.601, 5.665, 6.185], [6.919, 4.729, 8.939], [8.464, 0.556, 11.302], [2.825, 8.536, 10.006], [7.612, 5.646, 7.808], [5.128, 5.296, 12.673], [9.173, 5.46, 5.739], [9.782, 0.615, 12.228], [2.057, 3.175, 7.726], [10.387, 9.056, 6.146], [0.776, 9.918, 10.172], [5.102, 0.3, 6.131], [8.194, 6.316, 12.338], [5.566, 8.991, 8.481], [2.418, 6.313, 8.564], [1.377, 8.53, 10.726], [8.345, 3.495, 11.134], [7.103, 7.134, 5.648], [7.555, 6.643, 13.823], [1.957, 2.213, 5.313], [0.819, 3.943, 11.627], [1.336, 4.87, 5.829], [5.836, 9.143, 10.076], [9.731, 6.553, 12.66], [4.243, 3.625, 10.968], [1.091, 4.831, 10.318], [3.021, 1.62, 9.588], [7.568, 7.374, 11.257], [3.782, 0.891, 20.364], [6.422, 10.044, 15.703], [2.592, 2.643, 17.077], [1.888, 7.273, 22.934], [1.982, 1.914, 20.786], [7.843, 1.931, 19.855], [8.888, 5.907, 24.41], [10.639, 4.608, 24.038], [5.391, 2.024, 22.937], [5.391, 5.904, 24.406], [8.751, 1.531, 17.982], [5.212, 4.206, 17.631], [6.864, 8.588, 17.341], [6.959, 4.882, 16.738], [7.137, 9.856, 24.036], [7.141, 4.611, 24.037], [0.725, 9.194, 14.794], [10.782, 10.058, 20.469], [7.137, 8.384, 22.644], [2.531, 4.039, 19.314], [1.888, 2.022, 22.938], [5.493, 4.546, 20.413], [1.887, 8.713, 24.459], [8.886, 0.655, 24.413], [7.101, 0.016, 20.308], [10.679, 6.568, 19.917], [10.636, 9.858, 24.037], [3.639, 3.134, 22.652], [10.639, 3.134, 22.65], [8.885, 8.714, 24.456], [5.392, 3.464, 24.463], [3.673, 6.279, 18.619], [8.981, 5.142, 16.262], [2.289, 9.676, 20.709], [7.31, 1.552, 13.959], [5.385, 0.655, 24.408], [10.639, 8.384, 22.647], [3.638, 8.385, 22.646], [2.029, 6.737, 20.745], [8.888, 7.272, 22.931], [1.543, 2.302, 18.766], [1.325, 6.87, 15.53], [5.388, 7.272, 22.932], [3.64, 4.608, 24.039], [8.634, 9.417, 13.956], [1.889, 5.903, 24.407], [10.451, 0.939, 19.068], [6.96, 6.238, 20.253], [1.085, 4.521, 13.111], [8.829, 9.801, 20.846], [5.57, 6.679, 14.187], [5.131, 9.843, 20.383], [8.889, 3.465, 24.463], [10.797, 8.372, 19.384], [10.636, 5.855, 22.451], [5.447, 1.941, 20.908], [8.889, 2.021, 22.938], [3.074, 9.976, 14.753], [1.888, 3.462, 24.466], [3.631, 0.606, 22.452], [8.892, 6.733, 20.791], [3.638, 5.857, 22.452], [10.634, 0.606, 22.453], [3.656, 5.309, 20.418], [5.388, 8.712, 24.46], [7.136, 0.606, 22.452], [6.192, 3.074, 19.182], [2.661, 0.588, 18.63], [1.885, 0.654, 24.411], [7.14, 5.856, 22.449], [7.141, 3.135, 22.649], [3.637, 9.859, 24.037], [9.659, 7.41, 14.826], [5.92, 4.676, 14.982], [3.846, 7.326, 15.083], [4.021, 0.634, 16.728], [10.856, 5.621, 18.129], [7.44, 5.021, 18.785], [7.424, 2.874, 17.364], [3.264, 4.776, 16.91], [6.953, 7.868, 19.156], [3.616, 8.403, 19.38], [2.4, 8.808, 17.157], [7.886, 0.182, 14.9], [4.97, 1.611, 18.583], [7.351, 10.015, 11.839], [10.252, 3.133, 17.799], [2.345, 8.38, 15.474], [0.911, 4.363, 15.803], [1.312, 0.281, 13.138], [6.326, 6.83, 16.293], [9.081, 0.85, 16.062], [3.174, 4.031, 14.613], [5.076, 7.026, 20.811], [4.909, 9.219, 17.666], [7.564, 10.396, 18.305], [5.302, 2.954, 13.604], [4.98, 2.012, 15.375]]}, "run_times": ["melt and quench of 2 cells with the learned potential PET-MAD, 64 runs (170 atoms): 2,316 to 6,025 s each on 4 vCPUs (AMD EPYC, Intel Xeon).", "r²SCAN relaxation, 127 runs (170 atoms): 137 to 1,621 s each on 16 vCPUs (AMD EPYC, Intel Xeon).", "HSE06 single point, 4 runs (170 atoms): 528 to 2,302 s each on 16 vCPUs (AMD EPYC, Intel Xeon)."]}